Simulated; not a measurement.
{"formula": "Sr3Sn4", "space_group": "Cmcm", "property": "orbital make-up of the electronic states", "method": {"name": "r²SCAN, with Löwdin's projections of the states", "program": "our DFT code", "known_error": "In our tests on 61 crystals, our DFT code and VASP agreed within 0.05 eV on a centre and 1 point on a share nine times in ten, but another choice of orbitals often changes a share by 10 to 60% of itself, and typically moves a centre by 0.1 eV, or by 0.3 for an early metal's d and 0.7 for a metal's p."}, "notes": ["Our DFT code projects the states on free atoms' orbitals, made orthogonal by Löwdin's method, and our own script averages over energy, so counts and shares are approximate.", "A shell's centre is the mean energy of the middle 80% of its filled states, over all its element's atoms, and its marks are the means around their 10% and 90% points. Its count includes its share of the bonds, so a formally empty shell has one too.", "Energies are from the Fermi level, and states are counted down to −17 eV. A shell may have gaps between its marks, so its centre is a mean and needn't be a level. Weight in a distant band can pull a mark far out, and the centre too.", "Densities of states are of both spins, and are converged to about 5%, except beside narrow peaks and in dips. Those at the Fermi level are averaged over about 0.1 eV, so beside a steep edge they take in its tail.", "The rest of the states lies in shells that aren't named, such as most elements' outer s, or in no orbital, as between the atoms. Most metals' empty p shells aren't projected on, so their neighbours' counts and shares take in part of that weight.", "The empty d shell of Sr is projected on for the shares, and not for the counts.", "The d shell of Sr is wide enough to take in part of the neighbours' states, so its weight at the Fermi level can be too high.", "These states are calculated without spin–orbit coupling, which would split Sn 5p."], "structure": {"cell": {"a": 4.941, "b": 12.005, "c": 15.71}, "sites": [["Sr", "4c", 0, 0.0125, 0.25], ["Sr", "8f", 0, 0.2966, 0.0982], ["Sn", "4a", 0, 0, 0], ["Sn", "4c", 0, 0.7311, 0.25], ["Sn", "8f", 0, 0.4158, 0.6022]], "relaxed_in": "r²SCAN", "starting_structure": "a calculated one from the Alexandria database"}, "values": {"filled_shells": {"Sn 5s": {"electrons_per_atom": 1.6, "centre_eV": -7.21, "lower_mark_eV": -9.2, "upper_mark_eV": -3.3}, "Sn 5p": {"electrons_per_atom": 3.3, "centre_eV": -2.15, "lower_mark_eV": -5.7, "upper_mark_eV": -0.7}}, "states_at_the_fermi_level_per_eV_per_atom": 0.43, "mean_states_per_eV_per_atom_in_ranges_from_the_fermi_level": {"−1.5 to 0 eV": 0.57, "−0.3 to 0 eV": 0.26, "0 to 0.3 eV": 0.69, "0 to 1.5 eV": 0.43}, "shares_at_the_fermi_level_percent": {"Sn 5p": 51, "Sr 4d": 34, "Sn 5s": 10, "the rest": 5}, "states_at_the_fermi_level_per_eV_per_atom_of_its_element": {"Sr 4d": 0.34, "Sn 5s": 0.074, "Sn 5p": 0.39}}, "ground_state": {"method": "r²SCAN", "program": "our DFT code", "energy_above_hull_meV_per_atom": 57, "magnetic_order": "none"}, "notes_on_the_results": {"notes": ["Within 1.5 eV of the Fermi level the density of states, per eV and atom and averaged over about 0.1 eV, is highest (0.88) at −0.80 eV. Within 1.5 eV of the Fermi level it is lowest (0.24) at −0.20 eV."]}, "run_times": {"this_property": ["Our DFT code, r²SCAN single point with density of states, 2 runs (14 atoms, 192 k-points, 1,125-point k-mesh for the density of states): 70 to 90 s each on 16 vCPUs.", "Of these, the runs added for the analysis of the shells (methods run: r²SCAN) used 24 vCPU-minutes.", "Of these, the runs added for the analysis of the Fermi level (methods run: r²SCAN) used 19 vCPU-minutes.", "A calculation may also rest on runs that weren't added for it."]}}